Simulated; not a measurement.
{"formula": "Pr3Si2", "space_group": "P4/mbm", "property": "orbital make-up of the electronic states", "method": {"name": "r²SCAN, with Löwdin's projections of the states", "program": "our DFT code", "known_error": "In our tests on 61 crystals, our DFT code and VASP agreed within 0.05 eV on a centre and 1 point on a share nine times in ten, but another choice of orbitals often changes a share by 10 to 60% of itself, and typically moves a centre by 0.1 eV, or by 0.3 for an early metal's d and 0.7 for a metal's p."}, "notes": ["Our DFT code projects the states on free atoms' orbitals, made orthogonal by Löwdin's method, and our own script averages over energy, so counts and shares are approximate.", "A shell's centre is the mean energy of the middle 80% of its filled states, over all its element's atoms, and its marks are the means around their 10% and 90% points. Its count includes its share of the bonds, so a formally empty shell has one too.", "Energies are from the Fermi level, and states are counted down to −17 eV. A shell may have gaps between its marks, so its centre is a mean and needn't be a level. Weight in a distant band can pull a mark far out, and the centre too.", "Densities of states are of both spins, and are converged to about 5%, except beside narrow peaks and in dips. Those at the Fermi level are averaged over about 0.1 eV, so beside a steep edge they take in its tail.", "The rest of the states lies in shells that aren't named, such as most elements' outer s, or in no orbital, as between the atoms. Most metals' empty p shells aren't projected on, so their neighbours' counts and shares take in part of that weight.", "The d shell of Pr is wide enough to take in part of the neighbours' states, so its weight in the filled states and at the Fermi level can be too high.", "The remaining notes are on the crystal's structure and ground state.", "Pr is calculated as trivalent, with its 4f electrons held in the core, so their moment and levels are left out. Its PAW file is pslibrary's, regenerated with an added f projector that was set by agreement with VASP."], "caution": "The crystal's structure or ground state is in some doubt; see the notes after the results.", "structure": {"cell": {"a": 7.865, "c": 4.402}, "sites": [["Pr", "2a", 0, 0, 0], ["Pr", "4h", 0.1767, 0.6767, 0.5], ["Si", "4g", 0.3903, 0.8903, 0]], "relaxed_in": "r²SCAN", "starting_structure": "a calculated one from the Materials Project"}, "values": {"filled_shells": {"Pr 5d": {"electrons_per_atom": 2.2, "centre_eV": -1.46, "lower_mark_eV": -5.0, "upper_mark_eV": -0.2}, "Si 3p": {"electrons_per_atom": 3.0, "centre_eV": -2.05, "lower_mark_eV": -4.2, "upper_mark_eV": -0.7}}, "states_at_the_fermi_level_per_eV_per_atom": 0.7, "mean_states_per_eV_per_atom_in_ranges_from_the_fermi_level": {"−1.5 to 0 eV": 0.84, "−0.3 to 0 eV": 0.76, "0 to 0.3 eV": 0.76, "0 to 1.5 eV": 0.67}, "shares_at_the_fermi_level_percent": {"Pr 5d": 80, "Si 3p": 13, "the rest": 8}, "states_at_the_fermi_level_per_eV_per_atom_of_its_element": {"Pr 5d": 0.93, "Si 3p": 0.22}}, "ground_state": {"method": "r²SCAN", "program": "our DFT code", "energy_above_hull_meV_per_atom": 0, "magnetic_order_without_4f_moments": "ferromagnetic"}, "notes_on_the_results": {"notes": ["Within 1.5 eV of the Fermi level the density of states, per eV and atom and averaged over about 0.1 eV, is highest (1.13) at −1.40 eV. It stays above half of that from −2.68 to +0.88 eV, which reaches beyond those 1.5 eV. Within 1.5 eV of the Fermi level it is lowest (0.31) at +1.35 eV.", "The remaining notes are on the crystal's structure and ground state.", "DFT often gives a metal weak moments, outside its 4f shells, that the real one lacks, so this one's may not be real.", "In its magnetic order, a distortion shifts atoms by up to 0.01 Å, which is averaged out in the structure that is given."]}, "run_times": {"this_property": ["Our DFT code, r²SCAN single point with density of states (10 atoms, 200 k-points, 1,215-point k-mesh for the density of states, spin-polarised): 2.5 min on 16 vCPUs (AMD EPYC)."]}}